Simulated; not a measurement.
{"formula": "HfZr3Ge2C2", "space_group": "P3m1", "property": "Bader charges", "method": {"name": "r²SCAN, with Bader's analysis of the density", "program": "our DFT code", "known_error": "In our tests on over 100 crystals, our DFT code's and VASP's mean charges of an element differed by 0.01 e in the median, and by about 0.3 e at most, in perchlorates, where our DFT code's match a calculation with all the electrons."}, "notes": ["A Bader charge is not an oxidation state: in a salt it's usually smaller, and in an alloy it also counts how the atoms share the space.", "Our own script averages the atoms' charges, and gives any maximum of the density on a bond between two like atoms of a non-metal or metalloid to those atoms.", "Electrons between the atoms, as in an electride, count as an atom's unless the density has a maximum there.", "The values leave out spin–orbit coupling."], "structure": {"cell": {"a": 3.33, "c": 13.643}, "sites": [["Hf", "1a", 0, 0, 0], ["Zr", "1a", 0, 0, 0.3122], ["Zr", "1b", "1/3", "2/3", 0.4992], ["Zr", "1b", "1/3", "2/3", 0.8152], ["Ge", "1a", 0, 0, 0.6574], ["Ge", "1b", "1/3", "2/3", 0.1548], ["C", "1c", "2/3", "1/3", 0.4055], ["C", "1c", "2/3", "1/3", 0.9108]], "relaxed_in": "r²SCAN", "starting_structure": "a calculated one from the Open Quantum Materials Database"}, "values": {"mean_charges_e": {"Hf": 1.74, "Zr": 1.66, "Ge": -1.17, "C": -2.19}, "mean_basin_volumes_Å3": {"Hf": 13.1, "Zr": 13.5, "Ge": 24.2, "C": 14.5}}, "ground_state": {"method": "r²SCAN", "program": "our DFT code", "energy_above_hull_meV_per_atom": 64, "magnetic_order": "none"}, "run_times": {"this_property": ["Our DFT code, r²SCAN single point with Bader charges (8 atoms, 900 k-points): 37 s on 4 vCPUs (AMD EPYC)."]}}